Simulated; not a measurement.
{"formula": "K2WF7", "space_group": "C2/c", "property": "relaxed structure and formation energy", "method": {"name": "r²SCAN+U (U = 3 eV on W)", "program": "dft", "known_error": "On oxides and halides with a U in our tests, it missed measured formation enthalpies by 0.03 eV per atom and volumes by 1% on average. Its competing phases and elements may have used any of our builds. Put on one zero, their energies agreed within 0.13 meV per atom in nine of ten, but about one magnetic run in fifty ended in another state."}, "notes": ["A learned potential took the relaxation's first steps, and DFT finished it. No distortion of lower symmetry was looked for, except any that an order of spins or orbitals brings, so the crystal may be unstable against one.", "The values with spin–orbit coupling rest on a further run, with no atom moved and the spins started along c. All the others leave it out.", "The hull is built from a list of measured and predicted phases of these elements, in the same method. Most of those were relaxed by a learned potential and then loosely by DFT, which in a few left the potential's cell as it was.", "The energies of the metals with a U, and of O₂, F₂ and Cl₂, each have a shift that is fitted to measured formation enthalpies.", "In our tests on fluorides of Cr and Co, the method favoured the metal's higher valence by about 0.2 eV per metal atom, which bears on the energy above the hull.", "A label such as F1 counts that element's sites, in the structure's order.", "The formation energy is relative to bcc K, W's fitted energy and F₂'s fitted energy.", "The formation energy isn't corrected for spin–orbit coupling.", "The gap in r²SCAN+U may be too narrow, but a U on Mo or W can also open a gap in a crystal that is really a metal.", "The magnetic orders were compared without spin–orbit coupling, which is strong on W, and can change which is lowest.", "r²SCAN+U can choose the wrong magnetic order, or give one to a crystal that really has none.", "A U can give moments to a compound with one d electron that really has none, as it does the metal SrVO₃, and VO₂, whose ions really pair."], "caution": "Some of these results are doubtful; see the notes after them.", "values": {"formation_energy_eV_per_atom": -2.988, "energy_above_hull_meV_per_atom": 31, "band_gap_eV": 1.95, "gap_is_direct": true, "least_direct_gap_eV": 1.95, "density_g_per_cm3": 3.99, "volume_Å3_per_atom": 16.46, "magnetic_order": "ferromagnetic", "kind_of_order_is_decided_in_this_method": false, "net_moment_μB_per_formula_unit": 1.0, "band_gap_with_spin_orbit_eV": 1.95, "dimensions_of_bonding": 3, "is_polar": false, "nearest_neighbours_Å": {"W–F": 1.94, "K–F": 2.63}, "neighbours": {"K": "7 F at 2.63 to 2.76 Å", "W": "7 F (4 at 1.94, 2 at 1.98 and 1 at 1.99 Å)", "F1": "1 W at 1.99 Å and 2 K at 2.63 Å", "F2": "1 W at 1.94 Å and 2 K at 2.67 and 2.76 Å", "F3": "1 W at 1.98 Å and 2 K at 2.65 and 2.66 Å", "F4": "1 W at 1.94 Å and 2 K at 2.66 and 2.72 Å"}, "shortest_distances_of_other_pairs_Å": {"K–W": 3.89, "K–K": 3.99}, "lowest_mixture_of_other_formulas": [{"formula": "K3WF8", "space_group": "Cmc2_1", "share_of_atoms": 0.6, "formation_energy_eV_per_atom": -3.013, "structure_is_by_analogy": true}, {"formula": "KWF6", "space_group": "P-1", "share_of_atoms": 0.4, "formation_energy_eV_per_atom": -2.947, "structure_is_by_analogy": true}], "energy_above_that_mixture_meV_per_atom": -2}, "structure": {"cell": {"a": 13.487, "b": 6.838, "c": 9.317, "beta": 129.99}, "sites": [["K", "8f", 0.1847, 0.0736, 0.2728], ["W", "4e", 0, 0.6113, 0.25], ["F", "4e", 0, 0.903, 0.25], ["F", "8f", 0.091, 0.355, 0.0155], ["F", "8f", 0.1159, 0.381, 0.3634], ["F", "8f", 0.1525, 0.318, 0.7828]], "relaxed_in": "r²SCAN+U (U = 3 eV on W)", "before_relaxation": {"source": "a calculated one from the Alexandria database", "space_group": "C2/c", "cell": {"a": 13.815, "b": 6.917, "c": 9.657, "beta": 129.69}, "sites": [["K", "8f", 0.1909, 0.0755, 0.2806], ["W", "4e", 0, 0.6189, 0.25], ["F", "4e", 0, 0.908, 0.25], ["F", "8f", 0.091, 0.3387, 0.0104], ["F", "8f", 0.1111, 0.385, 0.3547], ["F", "8f", 0.1475, 0.3075, 0.7652]]}}, "notes_on_the_results": {"notes": ["Another state ties with parallel spins, which are shown by convention.", "The lowest orders that were compared lie within 1 meV per magnetic atom of each other, so in this method the crystal would order only below about 10 K, if at all, unless other pairs of spins couple more strongly.", "The crystal lies 31 meV per atom above another structure of this formula, one built by analogy with a form of K₂NbF₇, in space group P2_1/c. That structure has a formation energy of −3.019 eV per atom and 15.5 Å³ per atom, and is listed with 40 atoms in its primitive cell. On its own mesh of k-points, that structure's gap is 2.1 eV in r²SCAN+U (a full calculation may find another magnetic order, and a gap that differs by about 1 eV).", "The magnetic order is undecided, since the lowest states are too close to rank with confidence.", "The gap depends on the order: in r²SCAN+U and on the same k-points, another state, with opposed spins and no net moment, has a gap that is 0.11 eV wider.", "Occupations of the d shells' natural orbitals, out of 1 for each spin, with U = 3 eV on W: W, majority 0.97, 0.31, 0.29, 0.28, 0.24 and minority 0.30, 0.28, 0.27, 0.22, 0.18.", "The electrons with a U may settle in several states, and this is the lowest that a search found in this cell.", "The band gap is direct, at the zone-boundary point k = (1, 0, 0). Both edges of the gap belong to the majority spin. Here k is in the reciprocal axes of the conventional cell."]}, "run_times": {"relaxation_and_ground_state": ["The learned potential PET-MAD, first guess at the structure, which DFT may not use (20 atoms): 21 s on 4 vCPUs (AMD EPYC).", "r²SCAN+U single point, 10 runs (20 atoms): from 8 s (24 k-points, light settings) to 27 s (36 k-points, spin-polarised) on 4 vCPUs (Intel Xeon), summing to 2.9 min.", "r²SCAN+U single point, 9 runs (spin-polarised): from 13 s (40 atoms, 12 k-points, light settings) to 76 s (20 atoms, 135 k-points) on 16 vCPUs (Intel Xeon), summing to 3.7 min.", "r²SCAN+U search for the lowest filling of the orbitals, 2 runs (20 atoms, 12 k-points, spin-polarised, light settings): 18 s to 3.0 min each on 4 vCPUs (Intel Xeon).", "r²SCAN+U relaxation (20 atoms, 36 k-points, spin-polarised, 7 steps): 10 s on 16 vCPUs (AMD EPYC).", "r²SCAN+U single point with band energies, 3 runs (20 atoms, spin-polarised): from 9 s (24 k-points, bands at 17 k-points) to 48 s (135 k-points, bands at 15 k-points) on 16 vCPUs, summing to 83 s.", "r²SCAN+U+SOC single point with band energies (20 atoms, 24 k-points, bands at 17 k-points): 15 s on 16 vCPUs (AMD EPYC).", "Together these used 1.9 vCPU-hours."]}}